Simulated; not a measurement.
{"formula": "MgAgIn2", "space_group": "R-3m", "property": "orbital make-up of the electronic states", "method": {"name": "r²SCAN, with Löwdin's projections of the states", "program": "our DFT code", "known_error": "In our tests on 61 crystals, our DFT code and VASP agreed within 0.05 eV on a centre and 1 point on a share nine times in ten, but another choice of orbitals often changes a share by 10 to 60% of itself, and typically moves a centre by 0.1 eV, or by 0.3 for an early metal's d and 0.7 for a metal's p."}, "notes": ["Our DFT code projects the states on free atoms' orbitals, made orthogonal by Löwdin's method, and our own script averages over energy, so counts and shares are approximate.", "A shell's centre is the mean energy of the middle 80% of its filled states, over all its element's atoms, and its marks are the means around their 10% and 90% points. Its count includes its share of the bonds, so a formally empty shell has one too.", "Energies are from the Fermi level, and states are counted down to −12 eV, or −17 for In 5s and In 5p. A shell may have gaps between its marks, so its centre is a mean and needn't be a level. Weight in a distant band can pull a mark far out, and the centre too.", "Densities of states are of both spins, and are converged to about 5%, except beside narrow peaks and in dips. Those at the Fermi level are averaged over about 0.1 eV, so beside a steep edge they take in its tail.", "The rest of the states lies in shells that aren't named, such as most elements' outer s, or in no orbital, as between the atoms. Most metals' empty p shells aren't projected on, so their neighbours' counts and shares take in part of that weight.", "These states are calculated without spin–orbit coupling, which would split In 5p."], "caution": "The crystal's structure or ground state is in some doubt; see the notes after the results.", "structure": {"cell": {"a": 3.311, "c": 27.754}, "sites": [["Mg", "3a", 0, 0, 0], ["Ag", "3b", 0, 0, 0.5], ["In", "6c", 0, 0, 0.2463]], "relaxed_in": "r²SCAN", "starting_structure": "a calculated one from the Alexandria database"}, "values": {"filled_shells": {"Ag 4d": {"electrons_per_atom": 9.8, "centre_eV": -5.15, "lower_mark_eV": -6.0, "upper_mark_eV": -4.3}, "In 5s": {"electrons_per_atom": 1.4, "centre_eV": -5.29, "lower_mark_eV": -8.5, "upper_mark_eV": -1.3}, "In 5p": {"electrons_per_atom": 2.4, "centre_eV": -3.16, "lower_mark_eV": -7.1, "upper_mark_eV": -0.6}}, "states_at_the_fermi_level_per_eV_per_atom": 0.35, "mean_states_per_eV_per_atom_in_ranges_from_the_fermi_level": {"−1.5 to 0 eV": 0.36, "−0.3 to 0 eV": 0.32, "0 to 0.3 eV": 0.31, "0 to 1.5 eV": 0.34}, "shares_at_the_fermi_level_percent": {"In 5p": 60, "In 5s": 16, "Ag 4d": 4, "the rest": 19}, "states_at_the_fermi_level_per_eV_per_atom_of_its_element": {"Ag 4d": 0.062, "In 5s": 0.11, "In 5p": 0.42}}, "ground_state": {"method": "r²SCAN", "program": "our DFT code", "energy_above_hull_meV_per_atom": 67, "magnetic_order": "none"}, "notes_on_the_results": {"notes": ["Within 1.5 eV of the Fermi level the density of states, per eV and atom and averaged over about 0.1 eV, is highest (0.41) at the lower end of that range. Within 1.5 eV of the Fermi level it is lowest (0.30) at +0.10 eV.", "The remaining notes are on the crystal's structure and ground state.", "Another structure of this formula, one from Alexandria in space group I4/mmm, lies 43 meV per atom below the crystal."]}, "run_times": {"this_property": ["Our DFT code, r²SCAN single point with density of states (4 atoms, 12×12×12 k-mesh, 23×23×23 k-mesh for the density of states): 25 s on 16 vCPUs (Intel Xeon)."]}}